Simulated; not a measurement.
{"formula": "KBH4", "space_group": "P4_2/nmc", "property": "point defect", "of": {"defect": "Ge on B's site"}, "method": {"name": "r²SCAN supercell at one k-point, searched from several starting structures in PBEsol, corrected for its size, and set against HSE06's band edges", "program": "VASP 6.6.1, with our DFT code for the band edges and the permittivity, and pydefect 0.10.1 for the correction"}, "notes": ["Charges from +1 to −1 were calculated, in a supercell of 96 atoms whose images lie 11.4 Å apart. There, at one mean-value k-point, away from Γ, VASP relaxed eleven defect structures with PBEsol, and then, with r²SCAN, the best at each charge that the defect held. A relaxation stops, often at its first step in the second functional, once it is predicted to gain under 4 meV more in the first or 8 meV in the second, and that gain is counted. One that runs out of steps may have up to 50 meV left. The size correction (after Kumagai and Oba) uses a static permittivity of 4.2 to 4.6 by axis.", "The remaining notes are on the crystal's structure and ground state.", "The gap in r²SCAN is typically 20 to 30% too narrow, by our tests."], "caution": "Some of these results are doubtful; see the notes after them.", "structure": {"origin_choice": 2, "cell": {"a": 4.676, "c": 6.555}, "sites": [["K", "2a", 0.75, 0.25, 0.75], ["B", "2b", 0.75, 0.25, 0.25], ["H", "8g", 0.25, 0.5362, 0.6423]], "relaxed_in": "r²SCAN", "starting_structure": "a measured one, of the deuterated compound, from the Crystallography Open Database"}, "values": {"host_band_gap_eV": 7.4, "stable_charges": [1, 0, -1], "transition_levels": [{"charges": "+1/0", "above_valence_band_eV": 5.12, "below_conduction_band_eV": 2.28}, {"charges": "0/-1", "above_valence_band_eV": 5.17, "below_conduction_band_eV": 2.23}], "formation_energy_with_fermi_level_at_valence_band_top_eV": {"+1": -1.25, "0": 3.87, "-1": 9.04}, "formation_energy_with_fermi_level_in_mid_gap_eV": 2.45, "growth_for_these_energies": {"chemical_potentials_from_elements_at_0_K_eV": {"Ge": -0.58, "B": -0.31}, "in_equilibrium_with": ["elemental K", "solid KGe from the Materials Project", "solid KB₃H from our own calculations"]}, "unpaired_electrons": {"+1": 0, "0": 1, "-1": 0}, "capture_of_a_carrier": {"charge_before": 0, "captures": "hole", "zero_phonon_line_eV": 5.12, "relaxation_energy_eV": 2.56, "mean_phonon_energy_meV": null, "huang_rhys_factor": null, "classical_barrier_to_nonradiative_capture_eV": null, "emission_peak_if_radiative_eV": 2.57, "emission_width_at_300_K_eV": 1.21}}, "ground_state": {"method": "r²SCAN", "program": "our DFT code", "energy_above_hull_meV_per_atom": 0, "magnetic_order": "none"}, "notes_on_the_results": {"notes": ["Aligned by the mean electrostatic potential, HSE06's valence-band top lies 0.56 eV below r²SCAN's, and its conduction-band bottom 0.30 eV above r²SCAN's, whose gap is 6.54 eV with the supercell's settings. Unless it is said below, a deep level stays put while those edges move, so its depth changes by that edge's shift.", "At a charge of +1, it has 4 H at 1.52 Å, where B had 4 H at 1.22 Å. At a charge of 0, with one unpaired electron and 80% of the atoms' spin on one Ge and two H, it has 4 H at 1.58 to 1.70 Å, where B had 4 H at 1.22 Å, and one H atom has moved 1.5 Å off its site. At a charge of −1, it has 3 H at 1.58 to 1.63 Å, where B had 4 H at 1.22 Å (of which 1 H is now 2.67 Å away), and lies 0.4 Å off the site, and one H atom has moved 1.8 Å off its site.", "By these energies the crystal can't form from H₂ at 1000 K and 1 bar (−0.71 eV for H), so the growth that needs the least of that gas is taken, whether or not it is the best.", "At a charge of 0 the defect can capture a hole from the valence-band top, which frees 5.12 eV. The atoms then rearrange, by 2.8 amu^½ Å in mass-weighted distance, and give 2.56 eV to phonons, so the emission peaks at 2.57 eV. Of that relaxation, 0.43 eV is the correction for the cell's size, mostly for the ions' polarisation beyond it. The motion and its forces are only those within the cell. An atom moves by 1.5 Å or more, so that distance is too long if a like site lies nearer. By the forces that set off that motion, the phonons' mean energy is 98 meV, and so the Huang–Rhys factor is 26. That makes the band 1.18 eV wide at half its height in the cold, and 1.21 eV at 300 K. The two states' parabolas cross 0.64 eV up, which is the classical barrier to capture without light. Any error in HSE06's gap passes into these energies. One pair of parabolas doesn't describe so long a move, so the phonons' energy, the Huang–Rhys factor and the barrier can't be trusted. The hole is taken from its band's edge, though by this method it first traps itself in this crystal, by 1.51 eV, which would lower the zero-phonon line by as much. In our tests in GaN, this method's emission peaks were 0.15 to 0.9 eV too low.", "With the Fermi level less than 1.25 eV above the valence-band top its energy is below zero, so it would form until it had pushed the Fermi level back. The supercell's shape and volume were held, and the strain around this Ge reaches its images, so the formation energies may be too high or too low.", "The charge 0 is stable by only 0.02 eV, which is within this method's error, so it may not be stable at all. Only the nearest neighbours are listed, so longer bonds may be left out. HSE06 often makes so wide a gap too narrow, by a few tenths of an eV or, in the widest, by over 2 eV, so levels may lie further from one edge or both than is given, and one just inside the true gap may be missed. The edges' error also passes into the formation energies of charged states, and of those with a shallow or localised carrier."], "on_the_method": {"known_error": "Twenty donors' levels were 0.15 eV from measured ones on average, but the seven deeper than 0.1 eV were 0.4 off and the worst 1.4; formation energies were 0.5 eV off for Schottky and Frenkel pairs, nearly all in halides, and a like calculation of neutral oxygen vacancies was 0.8 eV off."}}, "run_times": {"this_property": ["Our DFT code, r²SCAN single point (12 atoms, 64 k-points): 6 s on 4 vCPUs (AMD EPYC).", "Our DFT code, HSE06 single point with band energies (12 atoms, 32 k-points, bands at 2 k-points): 12 s on 16 vCPUs (AMD EPYC).", "Our DFT code, r²SCAN single point with band energies (12 atoms, 180 k-points, bands at 4 k-points): 8 s on 4 vCPUs (AMD EPYC).", "Our DFT code, r²SCAN DFPT Γ-point phonons, permittivity and Born charges with their ground state (12 atoms, 64 k-points, further k-points of its own for the field's response): 12 s on 16 vCPUs (AMD EPYC).", "pydefect, finite-size charge corrections, 12 runs: 2 to 3 s each on 4 vCPUs, summing to 26 s.", "Its runs, timed or not, include those on the perfect crystal, and any on an element, but not those behind its hull of competing phases."]}}